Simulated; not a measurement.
{"formula": "ScMg2Pd2", "space_group": "C2/m", "property": "relaxed structure and formation energy", "method": {"name": "r²SCAN", "program": "dft", "known_error": "On alloys and other crystals with few anions or none in our tests, it missed measured formation enthalpies by 0.05 eV per atom and volumes by 1.5% on average. Its competing phases and elements may have used any of our builds. Put on one zero, their energies agreed within 0.13 meV per atom in nine of ten, but about one magnetic run in fifty ended in another state."}, "notes": ["The hull is built from a list of measured and predicted phases of these elements, in the same method. Most of those were relaxed by a learned potential and then loosely by DFT, which in a few left the potential's cell as it was.", "In our tests the cohesive energies of 22 transition metals missed by 0.4 eV per atom on average, and a compound carries its elements' errors in proportion.", "The states at the Fermi level are averaged over about 0.1 eV.", "The formation energy is relative to hcp Sc (ferromagnetic in r²SCAN, unlike the real metal; the moments lower that metal by about 40 meV per Sc atom), hcp Mg and fcc Pd (ferromagnetic in r²SCAN, unlike the real metal; the moments lower that metal by about 10 meV per Pd atom).", "Our list of phases has no other structure of this formula, so none was compared."], "values": {"formation_energy_eV_per_atom": -0.622, "energy_above_hull_meV_per_atom": 62, "cohesive_energy_eV_per_atom": 3.75, "band_gap_eV": 0.0, "states_at_fermi_level_per_eV_per_atom": 0.35, "unenhanced_sommerfeld_coefficient_mJ_per_K2_per_mol_of_atoms": 0.84, "density_g_per_cm3": 5.8, "volume_Å3_per_atom": 17.56, "magnetic_order": "none", "dimensions_of_bonding": 3, "is_polar": false, "nearest_neighbours_Å": {"Mg–Pd": 2.71, "Sc–Pd": 2.78}, "neighbours": {"Sc": "6 Pd (4 at 2.78 and 2 at 2.92 Å) and 6 Mg (4 at 3.06 and 2 at 3.14 Å)", "Mg": "6 Pd at 2.71 to 3.17 Å, 3 Mg (1 at 2.83 and 2 at 3.04 Å) and 3 Sc (2 at 3.06 and 1 at 3.14 Å)", "Pd": "6 Mg at 2.71 to 3.17 Å, 3 Sc (2 at 2.78 and 1 at 2.92 Å) and 3 Pd (1 at 2.90 and 2 at 3.21 Å)"}, "lowest_mixture_of_other_formulas": [{"formula": "ScMg3Pd2", "space_group": "Fd-3m", "share_of_atoms": 0.6, "formation_energy_eV_per_atom": -0.587, "structure_is_by_analogy": true}, {"formula": "ScMgPd2", "space_group": "Fm-3m", "share_of_atoms": 0.4, "formation_energy_eV_per_atom": -0.831, "structure_is_from": "the Materials Project"}], "energy_above_that_mixture_meV_per_atom": 62}, "structure": {"cell": {"a": 8.395, "b": 4.278, "c": 5.934, "beta": 124.52}, "sites": [["Sc", "2a", 0, 0, 0], ["Mg", "4i", 0.2033, 0, 0.6362], ["Pd", "4i", 0.4093, 0, 0.2074]], "relaxed_in": "r²SCAN", "before_relaxation": {"source": "a calculated one from the Alexandria database", "space_group": "C2/m", "cell": {"a": 8.295, "b": 4.396, "c": 5.887, "beta": 123.45}, "sites": [["Sc", "2a", 0, 0, 0], ["Mg", "4i", 0.2065, 0, 0.6387], ["Pd", "4i", 0.4072, 0, 0.2073]]}}, "notes_on_the_results": {"notes": ["DFT reaches this structure both by itself and after a learned potential has taken the relaxation's first steps. No distortion of lower symmetry was looked for, except any that an order of spins or orbitals brings, so the crystal may be unstable against one.", "No lower state came from starting with parallel or opposed spins."]}, "run_times": {"relaxation_and_ground_state": ["The learned potential PET-MAD, first guess at the structure, which DFT may not use (5 atoms): 13 s on 4 vCPUs (AMD EPYC).", "r²SCAN single point, 9 runs (5 atoms): from 5 s (400 k-points, light settings) to 21 s (1,008 k-points) on 4 vCPUs, summing to 2.0 min.", "r²SCAN single point, 4 runs (10 atoms, spin-polarised, light settings): from 5 s (200 k-points) to 15 s (192 k-points) on 16 vCPUs, summing to 32 s.", "r²SCAN relaxation, 2 runs (5 atoms): 5 s (420 k-points, 4 steps) and 9 s (480 k-points, 9 steps) on 16 vCPUs (AMD EPYC).", "r²SCAN relaxation (5 atoms, 180 k-points, 4 steps): 14 s on 4 vCPUs (Intel Xeon).", "r²SCAN single point with band energies (5 atoms, 525 k-points, bands at 698 k-points): 12 s on 16 vCPUs (AMD EPYC).", "Together these used 25 vCPU-minutes."]}}